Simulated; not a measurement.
{"formula": "SbTeSe", "space_group": "C2/m", "property": "relaxed structure and formation energy", "method": {"name": "r²SCAN+rVV10", "program": "dft", "known_error": "On layered crystals in our tests, it missed measured formation enthalpies by 0.08 eV per atom and volumes by 1.9% on average. Its competing phases and elements may have used any of our builds. Put on one zero, their energies agreed within 0.13 meV per atom in nine of ten, but about one magnetic run in fifty ended in another state."}, "notes": ["DFT took every step of the relaxation. No distortion of lower symmetry was looked for, except any that an order of spins or orbitals brings, so the crystal may be unstable against one.", "The values with spin–orbit coupling rest on a further run, with no atom moved. All the others leave it out.", "The hull is built from a list of measured and predicted phases of these elements, in the same method. Most of those were relaxed by a learned potential and then loosely by DFT, which in a few left the potential's cell as it was.", "The formation energy is relative to rhombohedral Sb, trigonal Te and trigonal Se.", "Our list of phases has no other structure of this formula, so none was compared."], "caution": "Some of these results are doubtful; see the notes after them.", "structure": {"cell": {"a": 14.282, "b": 4.186, "c": 6.737, "beta": 114.72}, "sites": [["Sb", "4i", 0.2295, 0, 0.2387], ["Te", "4i", 0.4181, 0, 0.0624], ["Se", "4i", 0.1349, 0, 0.4889]], "relaxed_in": "r²SCAN+rVV10", "before_relaxation": {"source": "a calculated one from the Alexandria database", "space_group": "C2/m", "cell": {"a": 14.23, "b": 4.239, "c": 7.044, "beta": 114.27}, "sites": [["Sb", "4i", 0.2347, 0, 0.2528], ["Te", "4i", 0.4119, 0, 0.0444], ["Se", "4i", 0.1322, 0, 0.4855]]}}, "values": {"formation_energy_eV_per_atom": -0.153, "energy_above_hull_meV_per_atom": 48, "cohesive_energy_eV_per_atom": 2.82, "band_gap_eV": 0.0, "states_at_fermi_level_per_eV_per_atom": 0.019, "unenhanced_sommerfeld_coefficient_mJ_per_K2_per_mol_of_atoms": 0.05, "density_g_per_cm3": 5.96, "volume_Å3_per_atom": 30.49, "magnetic_order": "none", "formation_energy_with_spin_orbit_eV_per_atom": -0.146, "band_gap_with_spin_orbit_eV": 0.0, "states_at_fermi_level_with_spin_orbit_per_eV_per_atom": 0.02, "dimensions_of_bonding": 2, "is_polar": false, "nearest_neighbours_Å": {"Sb–Se": 2.56, "Te–Te": 2.8}, "neighbours": {"Sb": "3 Se (1 at 2.56 and 2 at 2.92 Å) and 3 Te (2 at 3.06 and 1 at 3.37 Å) [SbSe₃Te₃ octahedron, uneven bonds, angles 79 to 101°]", "Te": "1 Te at 2.80 Å and 3 Sb (2 at 3.06 and 1 at 3.37 Å)", "Se": "3 Sb (1 at 2.56 and 2 at 2.92 Å)"}, "shortest_distances_of_other_pairs_Å": {"Sb–Sb": 3.92}, "lowest_mixture_of_other_formulas": [{"formula": "Sb2Se3", "space_group": "Pnma", "share_of_atoms": 0.417, "formation_energy_eV_per_atom": -0.289, "structure_is_from": "the Materials Project"}, {"formula": "Sb2Te2Se", "space_group": "R-3m", "share_of_atoms": 0.417, "formation_energy_eV_per_atom": -0.194, "structure_is_from": "the Materials Project"}, {"formula": "Te", "share_of_atoms": 0.167}], "energy_above_that_mixture_meV_per_atom": 48}, "notes_on_the_results": {"notes": ["The states at the Fermi level are averaged over about 0.1 eV. The mesh of k-points doesn't resolve so few, so they and the Sommerfeld coefficient are only rough.", "Through its 3 Te and 3 Se, Sb shares edges with 6 Sb.", "The strongest bonds, judged by their lengths, form layers, and the shortest contact between those is Sb–Te at 3.37 Å.", "Started from a learned potential's guess instead, DFT relaxes the crystal into another form, which isn't clearly lower.", "No moments survive from a start with parallel spins.", "Any gap is under 0.05 eV, as the valence and conduction bands touch or nearly do. They are at most 0.02 eV apart.", "With spin–orbit coupling it has no gap, as the valence and conduction bands overlap by at least 0.04 eV.", "Its bands, in r²SCAN+rVV10, touch or overlap only slightly, and that functional can close a real gap."]}, "run_times": {"relaxation_and_ground_state": ["The learned potential PET-MAD, first guess at the structure, which DFT may not use (6 atoms): 14 s on 4 vCPUs (Intel Xeon).", "r²SCAN+rVV10 single point, 4 runs (6 atoms): from 4 s (64 k-points, light settings) to 9 s (48 k-points, spin-polarised) on 4 vCPUs, summing to 28 s.", "r²SCAN+rVV10 relaxation (6 atoms, 120 k-points, 14 steps): 29 s on 16 vCPUs (AMD EPYC).", "r²SCAN+rVV10 relaxation, 5 runs (6 atoms): from 8 s (48 k-points, 6 steps) to 42 s (243 k-points, 6 steps) on 4 vCPUs, summing to 1.8 min.", "r²SCAN+rVV10 single point with band energies, 4 runs (6 atoms, 135 k-points): from 6 s (bands at 10 k-points) to 57 s (bands at 205 k-points) on 4 vCPUs (AMD EPYC), summing to 86 s.", "r²SCAN+rVV10 single point with band energies (6 atoms, 135 k-points, bands at 1,133 k-points): 15 s on 16 vCPUs (Intel Xeon).", "r²SCAN+rVV10 single point with density of states (6 atoms, 135 k-points, 1,080-point k-mesh for the density of states): 8 s on 16 vCPUs (Intel Xeon).", "r²SCAN+rVV10+SOC single point with density of states (6 atoms, 135 k-points, 1,080-point k-mesh for the density of states): 95 s on 16 vCPUs (Intel Xeon).", "r²SCAN+rVV10+SOC single point with band energies (6 atoms, 135 k-points, bands at 13 k-points): 16 s on 16 vCPUs (Intel Xeon).", "Together these used 59 vCPU-minutes."]}}